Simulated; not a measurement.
{"material": "amorphous Al₈₈Si₁₂ oxynitride with 50% N", "nominal_atomic_percent": {"Al": 39.15, "N": 27.76, "O": 27.76, "Si": 5.34}, "how_its_cells_were_made": "The learned potential PET-MAD-S 1.6 cooled 6 melts of about 100 atoms (starting temperature 3400 to 4200 K) at 75 to 93 K/ps, with its pressure corrected to DFT's, to 45% of their starting temperature, and then to 300 K in a few ps. VASP, in r²SCAN+rVV10 without spin, then relaxed each glass's atoms and volume at 0 K. Springs kept the hot anions from pairing. So fast a quench leaves more disorder than a real glass has, and the composition may really crystallise or unmix.", "cell": "Number 6 of 6. One cell's values scatter about the glass's.", "atoms_in_the_cell": {"Al": 39, "N": 27, "O": 28, "Si": 5}, "structure": {"method": "A learned potential's quench, last relaxed in r²SCAN+rVV10 by our DFT code.", "cubic_cell_side_angstrom": 10.376, "positions_angstrom": {"Al": [[10.29, 3.01, 6.56], [0.28, 8.11, 5.21], [8.31, 9.11, 6.44], [1.43, 4.04, 1.57], [1.3, 8.02, 8.53], [7.96, 10.09, 3.97], [7.78, 3.77, 7.26], [1.79, 3.81, 4.7], [7.35, 1.76, 5.46], [8.49, 7.24, 4.16], [2.44, 10.22, 4.51], [2.88, 0.33, 10.07], [5.51, 10.19, 6.13], [1.08, 7.25, 0.66], [2.23, 1.02, 7.67], [9.42, 2.84, 3.33], [6.95, 4.72, 4.26], [7.9, 2.38, 9.84], [4.3, 3.18, 2.75], [9.41, 5.86, 2.37], [3.2, 3.54, 9.88], [0.47, 5.69, 7.03], [5.95, 4.6, 9.1], [6.92, 1.34, 2.35], [4.83, 5.46, 1.59], [0.02, 4.87, 9.81], [6.4, 6.56, 6.71], [3.59, 7.85, 2.95], [4.08, 8.18, 0.27], [4.8, 10.29, 2.33], [5.11, 1.82, 8.32], [3.65, 4.6, 6.95], [3.99, 9.1, 7.92], [0.25, 2.16, 9.87], [3.62, 6.55, 8.83], [6.8, 8.23, 1.61], [9.21, 9.65, 0.08], [6.45, 8.87, 8.81], [3.41, 7.36, 5.81]], "N": [[3.09, 6.62, 4.21], [8.63, 2.06, 6.85], [9.05, 0.93, 9.57], [5.47, 0.0, 8.01], [6.68, 9.83, 2.54], [4.09, 4.8, 8.82], [9.05, 8.81, 4.76], [3.45, 4.09, 1.31], [3.42, 1.86, 9.12], [7.2, 10.25, 5.64], [10.3, 6.61, 3.97], [4.96, 7.84, 9.02], [2.56, 7.28, 10.08], [7.29, 2.56, 1.12], [6.58, 2.92, 8.66], [8.12, 1.59, 3.74], [4.98, 7.33, 1.74], [0.22, 5.63, 1.07], [2.34, 9.72, 8.51], [5.75, 4.41, 2.88], [0.6, 1.85, 7.93], [3.99, 9.87, 0.81], [1.83, 4.55, 6.4], [2.9, 0.9, 5.96], [8.35, 4.46, 2.91], [0.23, 2.56, 1.92], [3.37, 3.07, 4.28]], "O": [[7.03, 3.61, 5.59], [4.5, 8.72, 6.19], [1.85, 7.53, 2.28], [5.11, 1.63, 2.49], [3.86, 9.49, 3.6], [9.27, 3.55, 9.62], [2.7, 7.25, 7.45], [5.41, 1.41, 5.23], [6.96, 5.34, 7.84], [0.09, 8.41, 10.04], [7.22, 8.03, 7.36], [0.17, 3.0, 4.77], [1.32, 0.88, 0.4], [0.62, 6.04, 8.74], [7.5, 8.81, 10.33], [1.47, 0.41, 3.17], [9.52, 9.8, 7.46], [1.51, 4.77, 3.21], [4.39, 2.98, 6.85], [1.86, 8.75, 5.21], [1.38, 3.64, 10.07], [4.7, 6.02, 6.38], [8.08, 7.18, 2.39], [9.45, 4.56, 6.93], [9.69, 10.22, 1.71], [6.35, 5.04, 0.48], [7.21, 6.34, 5.05], [0.17, 7.43, 6.81]], "Si": [[7.04, 4.06, 1.75], [0.59, 0.88, 1.92], [9.46, 0.98, 7.88], [3.96, 2.12, 5.5], [1.57, 6.4, 3.51]]}}, "density": {"method": "The volume that VASP's r²SCAN+rVV10 gave after the learned potential's quench.", "known_error": "It was 4% from the measured density (root mean square) in 45 oxide glasses and dense films.", "g_per_cm3": 3.0}, "thermal_conductivity": {"method": "Calculated by the harmonic theory of Allen and Feldman, in r²SCAN+rVV10 without spin, by our plane-wave PAW DFT code. That relaxed the cell's atoms again at its volume, to 0.003 eV/Å, and found its force constants by perturbation theory, at 500 eV and Γ. They were interpolated to 4×4×4 wavevectors, with the long-ranged forces of the Born charges. A mode's diffusivity sums its couplings to the others by the heat flux, and we gave that sum's delta function a Gaussian's standard deviation of 1.6 meV, which is four spacings of the lower half of the modes. The modes have Bose–Einstein statistics, and the structure is frozen at every temperature. Anharmonicity, the long free paths of sound waves, any electrons' heat and a film's interfaces are left out.", "known_error": "It usually reads low, and it failed its check on films. For about 55 bulk oxide glasses at room temperature, it gave a median 0.8 of the measured value, and 0.65 to 1.1 for eight in ten. About a quarter of those were measured as diffusivities, which we multiplied by our own heat capacities. For 19 oxide and nitride films the median was 0.8 too, but that range was 0.5 to 1.6, and it predicted the changes between one laboratory's films no better than assuming none. In–Zn and In–Ga–Zn oxides read 0.45 to 0.75, and no oxide of Hf or Zr could be checked. Other temperatures are nearly unchecked, and the cold values can be much lower still, as Si₃N₄'s was at 100 K.", "cautions": ["Some of these results are doubtful; see the notes after them."], "at_300_k_w_per_m_k": 1.44, "along_x_y_and_z_at_300_k_w_per_m_k": [1.33, 1.46, 1.52], "by_temperature_w_per_m_k": {"100 K": 0.536, "150 K": 0.867, "200 K": 1.12, "250 K": 1.3, "300 K": 1.44, "400 K": 1.61, "500 K": 1.72, "600 K": 1.78}, "notes_on_the_results": {"cautions": ["In this cell, halving or doubling the Gaussian changes the value at 100 K by 14%."]}}, "dielectric_response": {"method": "Perturbation theory in r²SCAN+rVV10 by our DFT code, on a shifted 2×2×2 mesh, with the ions' part from the harmonic modes at Γ. One soft mode can dominate that part in a cell.", "known_error": "These weren't themselves checked against measurements. In 356 oxide cells both constants were a median 2% above those of a method in VASP, whose static constant erred by about 25% against measured oxides. That one was 1.6 to 1.8 times too high for five of nine films with much La or Zr, and only 0.4 to 0.6 of the four highest measured constants, those of Nb₂O₅, SrTa₂O₆, LaLuO₃ and a bismuth borate.", "electronic_dielectric_constant": 3.43, "static_dielectric_constant": 8.86, "mean_born_charges_e": {"Al": 2.66, "N": -2.3, "O": -2.01, "Si": 2.94}}, "run_times": ["r²SCAN+rVV10 relaxation, perturbation theory with a field and Allen–Feldman sums in our DFT code (99 atoms): 350 s on 16 vCPUs (AMD EPYC)."]}